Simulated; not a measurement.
{"material": "amorphous SiO₂/largely crystalline HfO₂ with an oxide layer of 50% Na and 50% Nb", "family": "dipole layers between amorphous silica and largely crystalline hafnia", "design": {"dopant": "Na", "codopant": "Nb", "share": 50}, "added_cations_1e14_per_cm2": {"Na": 3.63, "Nb": 3.63}, "method": "Learned potentials made this structure. NEP89 quenched the two films, and PET-MAD relaxed them, and then, with every mass set to 25 u, melted the middle of the stack at 5000 K, held it at 3200 K for 4.5 ps, cooled it to 1400 K in 9 ps and then to 100 K, and relaxed it. r²SCAN at 500 eV (PAW, Γ point, dipole correction) then relaxed it for up to 12 steps, towards 0.12 eV/Å. Atoms tagged 0 stayed where the potentials put them, and those tagged 2 moved as one body. The undoped stacks' and crystalline oxides' values were calculated beforehand in the DFT code, with the same PAW files. A threshold shift is the vacuum step of a blank, which is the same stack with a layer of HfO₂, less this stack's.", "check_against_measurements": "This method missed its check: for six elements, differences between mean shifts were 0.32 V off, where 0.25 was allowed and predicting no change gives 0.44. That supports a large change's direction, and not its size. The other quantities are unchecked. No measured shift was compared for Na. No measured shift was compared for Nb.", "limits": "There is no silicon channel, gate metal or fixed charge, and the layer was put at the interface by hand. The potentials have no explicit long-range electrostatics. PET-MAD's energies favour large dipoles more than r²SCAN's do, so it probably exaggerates differences between layers. The slab's free faces can set its gap. The melt's height is fixed by an assumed volume for each oxide, which the added thickness mostly repeats.", "note": "This is one small glass. Its step scatters from glass to glass by 0.6 to 1.2 V, depending on the layer, so only the mean of many is a prediction. A state's shares are as the DFT code divides it among the atoms, and another division would give other shares.", "zero_of_the_shifts": "The blank only adds HfO₂ to HfO₂, which should shift nothing, yet its vacuum step lies 0.26 ± 0.05 V from that of the stack with no layer, for an unknown cause. So the zero of these shifts is unsure by about that much, and those from the blank were mostly more negative than the measured ones.", "threshold_shift_of_all_cells_V": {"mean": -1.181, "standard_error": 0.086, "cells": 126, "mean_from_the_stack_with_no_layer": -0.92}, "r2SCAN": {"vacuum_step_hafnia_less_silica_eV": -0.838, "slab_gap_eV": 3.45, "highest_filled_state_shares": {"Si": 0.05, "O": 0.94, "Hf": 0.0, "Na": 0.01, "Nb": 0.0}, "lowest_empty_state_shares": {"Si": 0.02, "O": 0.31, "Hf": 0.04, "Na": 0.0, "Nb": 0.62}, "threshold_shift_V": -0.688, "largest_force_left_eV_per_angstrom": 0.088, "dopants": {"Na": {"effective_coordination_number": 4.05, "oxygen_bond_angstrom": 2.344, "share_of_its_oxygens_on_Si": 0.65, "share_of_its_oxygens_on_Hf": 0.29}, "Nb": {"effective_coordination_number": 4.84, "oxygen_bond_angstrom": 1.927, "share_of_its_oxygens_on_Si": 0.33, "share_of_its_oxygens_on_Hf": 0.5}}, "Si_O_Si_bridges": 43, "oxygens_on_one_Si": 10, "O_O_bonds": 0}, "structure_from_the_learned_potentials": {"cell_angstrom": [10.5, 10.5, 29.0], "elements": "Si Si O O Si O Si O Si Si O O O O O O Si O O Si O O Si O O O O O Si O O O O Si O O Si Si O O Si O Si Si O O Si Si O O O O O O Si O O O O O O O Si O O Si O Si Si O O Si O O O Hf Hf O Hf Hf O Hf Hf O O O O O O Hf O O O O O O O O O Hf Hf O O O Hf Hf O O O Hf O O O O Hf O Hf O O Hf Hf O Hf Hf Hf Hf O O O O O Hf O Hf O O O O O Hf O O O Hf O O Na Nb O O O O Na O O Nb Na Na O O Nb O Nb O", "tags": "10101111000111100010000110110000000110011110001110101001110001100001000111221222111212212211122122212112111212222121112212112121112222112121112211111111111111111111", "positions_angstrom": [[0.575, 4.334, 11.55], [3.743, 7.962, 6.183], [8.402, 5.823, 12.565], [6.683, 7.696, 8.078], [9.595, 6.788, 12.068], [1.214, 7.859, 9.489], [6.759, 1.718, 11.89], [2.709, 5.623, 9.229], [7.82, 4.75, 7.236], [2.595, 2.684, 7.512], [5.491, 1.182, 6.349], [6.0, 3.629, 17.918], [4.003, 7.854, 11.432], [6.266, 1.422, 13.503], [5.935, 9.33, 10.12], [7.615, 5.301, 8.754], [2.109, 6.927, 8.492], [10.08, 1.79, 8.349], [6.249, 6.781, 10.493], [6.416, 6.373, 8.962], [4.412, 10.348, 8.311], [3.906, 3.559, 7.832], [4.159, 0.345, 6.775], [8.13, 0.816, 11.544], [6.01, 8.069, 12.746], [9.396, 4.462, 7.073], [4.165, 2.72, 12.619], [5.485, 1.054, 11.038], [6.806, 7.455, 6.466], [1.114, 6.364, 7.36], [6.284, 1.548, 8.846], [2.072, 2.208, 8.949], [2.573, 7.153, 5.331], [4.028, 4.717, 8.952], [5.128, 5.672, 8.3], [0.182, 3.901, 9.975], [10.14, 8.303, 9.596], [6.64, 1.864, 7.28], [7.368, 5.939, 6.21], [2.077, 3.823, 11.71], [9.846, 9.381, 13.991], [0.488, 5.943, 11.847], [9.701, 0.408, 11.393], [9.496, 8.738, 6.538], [3.752, 9.564, 5.883], [1.523, 3.654, 6.839], [4.81, 2.164, 13.98], [0.545, 2.357, 9.519], [4.396, 4.107, 10.395], [0.493, 5.216, 5.143], [7.359, 4.804, 15.255], [6.892, 3.44, 7.003], [9.981, 3.646, 12.477], [9.544, 8.254, 8.099], [1.056, 6.641, 5.768], [9.282, 7.303, 10.553], [9.898, 9.736, 10.28], [0.254, 1.513, 10.853], [3.296, 7.754, 7.747], [2.926, 1.389, 6.622], [8.011, 1.134, 6.883], [10.28, 10.485, 12.854], [3.667, 4.01, 11.844], [10.473, 7.84, 5.586], [5.292, 7.533, 5.85], [9.605, 1.288, 6.855], [10.063, 10.273, 6.473], [5.468, 0.309, 9.574], [0.107, 3.94, 6.135], [7.954, 8.522, 5.996], [10.096, 2.412, 5.746], [5.586, 8.135, 11.15], [3.351, 2.269, 19.848], [0.528, 0.619, 18.154], [1.928, 3.981, 22.04], [8.648, 0.48, 23.422], [1.555, 9.335, 18.137], [4.646, 7.486, 21.847], [3.401, 0.482, 23.431], [6.062, 2.232, 22.321], [8.608, 2.572, 19.265], [4.398, 0.429, 19.862], [1.923, 2.394, 18.452], [9.899, 3.985, 21.836], [0.553, 2.303, 20.198], [9.898, 0.483, 21.84], [4.697, 2.236, 23.798], [2.815, 9.289, 16.544], [4.647, 0.486, 21.844], [0.815, 5.732, 22.322], [7.046, 3.252, 11.883], [5.892, 2.168, 20.141], [8.56, 1.323, 16.814], [9.896, 7.484, 21.837], [1.927, 7.484, 22.042], [2.789, 1.379, 17.021], [9.945, 2.235, 23.796], [7.505, 9.233, 23.846], [7.505, 5.728, 23.851], [9.932, 7.266, 19.72], [6.062, 9.232, 22.324], [5.245, 8.948, 15.99], [3.895, 0.955, 14.512], [2.254, 2.233, 23.857], [2.102, 5.727, 18.341], [7.004, 1.67, 18.243], [4.884, 3.404, 15.018], [2.256, 9.233, 23.856], [0.099, 9.252, 20.025], [3.4, 7.483, 23.433], [7.177, 0.482, 22.03], [4.647, 3.99, 21.846], [1.927, 0.483, 22.043], [3.209, 7.716, 18.395], [0.814, 2.232, 22.325], [5.295, 0.495, 18.132], [4.696, 3.936, 19.582], [8.735, 5.774, 19.326], [9.946, 9.229, 23.796], [8.651, 7.479, 23.423], [9.768, 4.088, 19.69], [7.504, 2.23, 23.845], [9.707, 0.668, 19.685], [4.791, 7.215, 19.656], [0.813, 9.232, 22.325], [5.673, 4.748, 16.21], [7.177, 3.983, 22.031], [0.321, 9.311, 15.213], [3.418, 5.675, 19.89], [10.04, 5.171, 14.787], [7.174, 7.48, 22.038], [3.4, 3.982, 23.432], [9.946, 5.73, 23.793], [8.65, 3.98, 23.421], [0.683, 4.101, 18.227], [3.248, 4.023, 18.034], [4.697, 5.733, 23.808], [5.466, 9.11, 20.184], [2.254, 5.733, 23.852], [4.326, 0.258, 16.342], [5.906, 5.639, 20.206], [0.595, 7.46, 18.11], [4.699, 9.235, 23.802], [6.06, 5.73, 22.329], [6.184, 1.333, 16.085], [8.704, 2.45, 14.369], [0.882, 7.043, 15.116], [7.818, 1.074, 15.184], [0.707, 5.813, 20.201], [5.09, 6.452, 14.992], [8.322, 9.828, 14.493], [2.711, 10.042, 19.512], [1.607, 0.652, 14.853], [9.752, 7.95, 13.181], [5.201, 6.481, 17.555], [4.279, 7.102, 13.264], [7.032, 7.902, 14.773], [8.323, 4.335, 10.626], [2.56, 6.209, 16.422], [3.051, 7.864, 14.321], [3.948, 7.569, 16.402], [3.902, 5.355, 12.711], [8.76, 4.389, 13.915], [7.949, 0.094, 19.116]]}, "structure_after_r2SCAN": {"cell_angstrom": [10.5, 10.5, 29.0], "elements": "Si Si O O Si O Si O Si Si O O O O O O Si O O Si O O Si O O O O O Si O O O O Si O O Si Si O O Si O Si Si O O Si Si O O O O O O Si O O O O O O O Si O O Si O Si Si O O Si O O O Hf Hf O Hf Hf O Hf Hf O O O O O O Hf O O O O O O O O O Hf Hf O O O Hf Hf O O O Hf O O O O Hf O Hf O O Hf Hf O Hf Hf Hf Hf O O O O O Hf O Hf O O O O O Hf O O O Hf O O Na Nb O O O O Na O O Nb Na Na O O Nb O Nb O", "tags": "10101111000111100010000110110000000110011110001110101001110001100001000111221222111212212211122122212112111212222121112212112121112222112121112211111111111111111111", "positions_angstrom": [[0.613, 4.243, 11.522], [3.743, 7.962, 6.183], [8.469, 5.74, 12.584], [6.683, 7.696, 8.078], [9.655, 6.685, 12.037], [1.222, 7.852, 9.49], [6.814, 1.672, 11.851], [2.71, 5.62, 9.225], [7.82, 4.75, 7.236], [2.595, 2.684, 7.512], [5.491, 1.182, 6.349], [6.1, 3.298, 17.827], [4.025, 7.721, 11.425], [6.338, 1.328, 13.443], [5.891, 9.288, 10.117], [7.615, 5.301, 8.754], [2.109, 6.927, 8.492], [10.08, 1.79, 8.349], [6.294, 6.756, 10.497], [6.416, 6.373, 8.962], [4.412, 10.348, 8.311], [3.906, 3.559, 7.832], [4.159, 0.345, 6.775], [8.177, 0.769, 11.514], [6.023, 8.012, 12.745], [9.396, 4.462, 7.073], [4.175, 2.574, 12.582], [5.527, 1.012, 11.024], [6.806, 7.455, 6.466], [1.114, 6.364, 7.36], [6.284, 1.548, 8.846], [2.072, 2.208, 8.949], [2.573, 7.153, 5.331], [4.028, 4.717, 8.952], [5.128, 5.672, 8.3], [0.176, 3.855, 9.955], [10.14, 8.246, 9.596], [6.64, 1.864, 7.28], [7.368, 5.939, 6.21], [2.095, 3.673, 11.646], [9.933, 9.255, 13.958], [0.546, 5.845, 11.818], [9.741, 0.345, 11.397], [9.496, 8.738, 6.538], [3.752, 9.564, 5.883], [1.523, 3.654, 6.839], [4.844, 1.971, 13.915], [0.552, 2.319, 9.52], [4.403, 4.037, 10.363], [0.493, 5.216, 5.143], [7.422, 4.585, 15.246], [6.892, 3.44, 7.003], [10.019, 3.554, 12.441], [9.544, 8.254, 8.099], [1.056, 6.641, 5.768], [9.316, 7.192, 10.523], [9.89, 9.659, 10.304], [0.294, 1.435, 10.83], [3.296, 7.754, 7.747], [2.926, 1.389, 6.622], [8.011, 1.134, 6.883], [10.327, 10.41, 12.852], [3.682, 3.87, 11.809], [10.473, 7.84, 5.586], [5.292, 7.533, 5.85], [9.605, 1.288, 6.855], [10.063, 10.273, 6.473], [5.479, 0.282, 9.565], [0.107, 3.94, 6.135], [7.954, 8.522, 5.996], [10.096, 2.412, 5.746], [5.587, 8.086, 11.162], [3.474, 1.886, 19.727], [0.616, 0.245, 18.044], [2.036, 3.574, 21.926], [8.755, 0.073, 23.308], [1.624, 8.962, 18.068], [4.754, 7.078, 21.732], [3.509, 0.075, 23.317], [6.17, 1.824, 22.207], [8.704, 2.176, 19.215], [4.522, 0.041, 19.749], [2.034, 2.013, 18.352], [10.006, 3.577, 21.721], [0.668, 1.91, 20.083], [10.005, 0.076, 21.725], [4.805, 1.828, 23.684], [2.901, 8.972, 16.494], [4.754, 0.079, 21.729], [0.922, 5.325, 22.207], [7.076, 3.209, 11.843], [6.007, 1.771, 20.027], [8.658, 1.182, 16.694], [10.004, 7.076, 21.722], [2.035, 7.077, 21.927], [2.879, 1.061, 16.88], [10.053, 1.828, 23.682], [7.613, 8.826, 23.731], [7.612, 5.321, 23.736], [10.029, 6.863, 19.594], [6.17, 8.825, 22.209], [5.325, 8.632, 15.898], [3.997, 0.696, 14.403], [2.362, 1.825, 23.743], [2.204, 5.34, 18.234], [7.104, 1.328, 18.138], [4.916, 3.169, 14.987], [2.363, 8.826, 23.742], [0.224, 8.855, 19.904], [3.507, 7.075, 23.319], [7.284, 0.075, 21.916], [4.755, 3.582, 21.732], [2.034, 0.075, 21.929], [3.28, 7.356, 18.331], [0.922, 1.825, 22.211], [5.397, 0.129, 18.009], [4.797, 3.553, 19.478], [8.85, 5.366, 19.217], [10.054, 8.821, 23.682], [8.758, 7.071, 23.308], [9.882, 3.69, 19.58], [7.611, 1.822, 23.73], [9.802, 0.286, 19.572], [4.902, 6.829, 19.552], [0.921, 8.824, 22.21], [5.738, 4.491, 16.18], [7.285, 3.575, 21.917], [0.419, 9.146, 15.166], [3.524, 5.289, 19.778], [10.107, 5.018, 14.796], [7.281, 7.073, 21.924], [3.507, 3.575, 23.318], [10.053, 5.322, 23.679], [8.758, 3.572, 23.306], [0.789, 3.708, 18.111], [3.357, 3.661, 17.926], [4.804, 5.326, 23.693], [5.585, 8.721, 20.07], [2.361, 5.326, 23.738], [4.426, -0.056, 16.225], [6.011, 5.25, 20.097], [0.675, 7.066, 17.969], [4.806, 8.828, 23.688], [6.167, 5.323, 22.215], [6.262, 1.053, 15.997], [8.776, 2.308, 14.269], [0.967, 6.848, 15.079], [7.897, 0.922, 15.073], [0.817, 5.426, 20.077], [5.168, 6.2, 14.91], [8.398, 9.652, 14.449], [2.815, 9.717, 19.387], [1.697, 0.489, 14.822], [9.863, 7.856, 13.114], [5.321, 6.182, 17.492], [4.336, 6.93, 13.244], [7.112, 7.704, 14.718], [8.331, 4.35, 10.62], [2.698, 5.864, 16.311], [3.094, 7.649, 14.301], [4.012, 7.28, 16.357], [3.885, 5.207, 12.679], [8.828, 4.262, 13.904], [8.076, -0.288, 18.91]]}, "run_times": ["melt and quench of 2 cells with the learned potential PET-MAD, 64 runs (164 atoms): 2,143 to 8,063 s each on 4 vCPUs (AMD EPYC, Intel Xeon).", "r²SCAN relaxation, 127 runs (164 atoms): 98 to 1,112 s each on 16 vCPUs (AMD EPYC, Intel Xeon).", "HSE06 single point, 3 runs (164 atoms): 463 to 929 s each on 16 vCPUs (AMD EPYC, Intel Xeon)."]}